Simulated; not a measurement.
{"formula": "Ba2PdPH", "space_group": "P2_1/m", "property": "spin–orbit splittings at the band edges", "method": {"name": "r²SCAN with spin–orbit coupling", "program": "dft", "known_error": "In our tests on 11 semiconductors with no atom heavier than tellurium, r²SCAN's split-off energies were typically 5% under the measured ones (in Carrier and Wei, arXiv:cond-mat/0403409), while its gaps are usually too narrow, and its spin splittings have had only one test against measurement (Sakano et al., arXiv:1205.3005)."}, "notes": ["The bands, and so the gap, were made self-consistent with spin–orbit coupling, with no atom moved.", "The crystal has an inversion, which with time reversal keeps every level twofold, so no band's spins are split.", "Coordinates of k are in the reciprocal axes of the conventional cell."], "caution": "The crystal's structure or ground state is in some doubt; see the notes after the results.", "values": {"r²SCAN_gap_without_the_coupling_eV": 0.37, "r²SCAN_gap_with_the_coupling_eV": 0.37, "valence_top_at": "Γ", "conduction_bottom_at": "near k = (0.21, 0, −0.52)", "valence_spin_splitting_meV": 0, "valence_spin_splitting_coefficient_α_eV_Å": 0, "conduction_spin_splitting_meV": 0, "conduction_spin_splitting_coefficient_α_eV_Å": 0}, "structure": {"cell": {"a": 6.776, "b": 4.454, "c": 8.716, "beta": 108.14}, "sites": [["Ba", "2e", 0.223, 0.25, 0.4169], ["Ba", "2e", 0.2485, 0.25, 0.9519], ["Pd", "2e", 0.5594, 0.25, 0.7611], ["P", "2e", 0.6444, 0.25, 0.291], ["H", "2e", 0.8305, 0.25, 0.8381]], "relaxed_in": "r²SCAN+rVV10", "starting_structure": "a calculated one from the Alexandria database"}, "ground_state": {"method": "r²SCAN+rVV10", "program": "dft", "energy_above_hull_meV_per_atom": 33, "magnetic_order": "none"}, "notes_on_the_results": {"notes": ["Without the coupling, neither edge is a threefold level that lies clear of the other bands, so no split-off energy is given.", "The remaining notes are on the crystal's structure and ground state.", "In r²SCAN+rVV10, a gap as narrow as this crystal's is often half the real one, or less."]}, "run_times": {"this_property": ["r²SCAN single point, 2 runs (10 atoms): 12 s (36 k-points) and 17 s (144 k-points) on 4 vCPUs (Intel Xeon).", "r²SCAN single point with band energies (10 atoms, 96 k-points, bands at 165 k-points): 24 s on 16 vCPUs (Intel Xeon).", "r²SCAN single point with band energies, 2 runs (10 atoms, 96 k-points): 21 s (bands at 20 k-points) and 34 s (bands at 44 k-points) on 4 vCPUs (Intel Xeon).", "r²SCAN+SOC single point with band energies (10 atoms, 60 k-points, with a search for the band edges over many further k-points): 25 s on 16 vCPUs (Intel Xeon).", "Together these used 19 vCPU-minutes."]}}